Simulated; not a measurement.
{"formula": "Mn2FeIr9", "space_group": "P4/mmm", "property": "plasma frequency and Fermi velocity", "method": {"name": "r²SCAN", "program": "The DFT code and BoltzTraP2 26.3.1", "known_error": "In our tests on 28 metals, its plasma frequencies missed the measured ones by 13% in the median and were mostly too high, most of all in the magnets Fe and FeSn, at 1.7 and 2.6 times the measured."}, "notes": ["BoltzTraP2 interpolated the bands from 7776 irreducible k-points. The sums over the Fermi surface are at 300 K, without spin–orbit coupling. The plasma frequency is Drude's, unscreened. All electrons are taken to have one mean free path λ, which isn't calculated. Correlations that make electrons heavier are left out.", "These are the figures of the magnetic order that is given, and can change much with that order.", "The remaining notes are on the crystal's structure and ground state.", "r²SCAN puts the magnetic metals Cr, Fe and Co too low in energy beside many of their compounds, so one that has been made can seem unstable, most of all where that element is among its competing phases.", "r²SCAN can give a metal moments that are too large, or that the real one lacks, and can choose the wrong order."], "structure": {"cell": {"a": 3.814, "c": 11.454}, "sites": [["Mn", "2g", 0, 0, 0.3322], ["Fe", "1a", 0, 0, 0], ["Ir", "1c", 0.5, 0.5, 0], ["Ir", "2e", 0, 0.5, 0.5], ["Ir", "2h", 0.5, 0.5, 0.3332], ["Ir", "4i", 0, 0.5, 0.1654]], "relaxed_in": "r²SCAN", "starting_structure": "a calculated one from the Alexandria database"}, "values": {"plasma_frequency_eV": 4.36, "rms_fermi_velocity_1e5_m_per_s": 3.42, "resistivity_times_mean_free_path_1e-16_ohm_m2": 10.2, "lowest_plasma_frequency_eV": 3.31, "highest_plasma_frequency_eV": 4.8, "resistivity_times_mean_free_path_along_best_axis_1e-16_ohm_m2": 8.44, "resistivity_times_mean_free_path_along_worst_axis_1e-16_ohm_m2": 17.1}, "ground_state": {"method": "r²SCAN", "program": "dft", "energy_above_hull_meV_per_atom": 23, "magnetic_order": "antiferromagnetic"}, "notes_on_the_results": {"notes": ["The plasma frequency is 4.80 eV in the ab plane and 3.31 along c, with a root mean square of 4.36. On their own k-mesh, these sums have 0.87 states per eV and atom at the Fermi level.", "The resistivity times λ is 8.44 × 10⁻¹⁶ Ω m² in the ab plane and 17.1 along c, with a harmonic mean of 10.2."]}, "run_times": {"this_property": ["r²SCAN single point with band energies, 66 runs (24 atoms, 324 k-points, spin-polarised): from 56 s (bands at 77 k-points) to 2.9 min (bands at 243 k-points) on 16 vCPUs, summing to 2.2 h.", "BoltzTraP2, band interpolation and Boltzmann transport, 6 runs (24 atoms, 52 bands): from 7 s (180 irreducible k-points) to 83 s (2,825 irreducible k-points) on 4 vCPUs (Intel Xeon), summing to 2.4 min.", "BoltzTraP2, band interpolation and Boltzmann transport (24 atoms, 52 bands, 7,776 irreducible k-points): 5.8 min on 32 vCPUs (Intel Xeon).", "Together these used 39 vCPU-hours."]}}